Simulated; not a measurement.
{"material": "amorphous Al₆₄Zn₂₉Ca₇ oxide", "family": "silicate glasses and oxynitrides", "design": {"base": "Al", "second": "Ca", "second_percent": 7, "third": "Zn", "third_percent": 29, "fourth": null, "fourth_percent": 0, "nitrogen": 0}, "nominal_atomic_percent": {"Al": 27.59, "Ca": 3.02, "O": 56.9, "Zn": 12.5}, "method": "One cell of this glass, which learned potentials quenched from the melt and DFT then relaxed. One cell's values scatter about the glass's. Springs kept the hot anions from pairing. So fast a quench leaves more disorder than a real glass has, and the composition may really crystallise or unmix. VASP then calculated the cells in r²SCAN+rVV10 at one k-point, without spin. A cell counts as relaxed if no force is over 0.15 eV/Å. A learned potential proposes how the ions follow a strain or a field, and directions in which it slides are pinned. That can leave one cell's modulus a fifth too high. The moduli are Voigt's averages, an upper bound. Neighbours are counted within 1.32 times the cation's usual distance to its three nearest anions, and their means are over the cations. The mean bond length averages each kind of bond's median. The formation energy is from the elements' crystals and molecules, whose runs had their own cutoff and k-meshes, with no correction. The electrons' responses are plain r²SCAN's. The spectrum is of independent electrons on a finer mesh, with the empty bands raised by HSE06's shift. Tauc's line is fitted where α is 30,000 to 200,000 per cm, and no gap is given where it ends well below the cells' lowest transitions. The index is at 633 nm, from ε∞ in a finite field, with that spectrum's dispersion.", "check_against_measurements": {"summary": "Against measurements on dense films and bulk glasses of oxides and oxynitrides, this method's mean error, and its root-mean-square error in a change, were: density 1% low and 5% (45 cases); Young's modulus 18% low and 21% (29 cases); index 1% high and 3% (34 cases); dielectric constant κ 3% low and 37% (76 cases); Tauc gap 13% low and 23% (31 cases, and 1 with no value). Over amorphous materials of all sorts, they were 1% high and 2% for 50 bond lengths, and 1% high and 13% for 53 coordination numbers. No formation energy or thermal conductivity was compared.", "properties": {"density": {"bar": "met", "least_change_taken_as_resolved": "12%"}, "Young's modulus": {"bar": "missed, with an error in a change of 21% (23% among films), against a bar of 11% and 64% for predicting no change", "least_change_taken_as_resolved": "26%"}, "refractive index": {"bar": "missed, with an error in a change of 4.1% among films, against a bar of 3.5% and 19% for predicting no change", "least_change_taken_as_resolved": "7%"}, "dielectric constant κ": {"bar": "missed, with an error in a change of 37% (45% among films), against a bar of 15% and 90% for predicting no change", "least_change_taken_as_resolved": "45%"}, "Tauc gap": {"bar": "missed, with an error in a change of 23%, against a bar of 9% and 39% for predicting no change", "least_change_taken_as_resolved": "26%"}, "mean bond length": {"bar": "missed, with an error in a change of 2.7% among films, against a bar of 2% and 22% for predicting no change", "least_change_taken_as_resolved": "4%"}, "mean coordination number": {"bar": "missed, with an error in a change of 13% (15% among films), against a bar of 10% and 69% for predicting no change", "least_change_taken_as_resolved": "17%"}}}, "atoms_in_the_cell": {"Al": 28, "Ca": 3, "O": 57, "Zn": 12}, "density_g_per_cm3": 3.626, "youngs_modulus_gpa": 117.492, "mean_coordination": 4.512, "mean_bond_length_angstrom": 1.91, "formation_energy_ev_per_atom": -2.836, "bulk_modulus_gpa": 97.767, "shear_modulus_gpa": 45.199, "failures": [], "structure_from_the_learned_potential": {"cubic_cell_side_angstrom": 10.595, "positions_angstrom": {"Al": [[2.261, 2.039, 1.027], [8.119, 9.144, 5.846], [3.695, 6.776, 1.555], [0.651, 7.084, 1.744], [5.687, 9.001, 0.949], [2.736, 9.519, 0.569], [1.006, 0.392, 9.284], [10.549, 1.995, 6.575], [4.009, 6.817, 7.095], [6.281, 0.395, 10.006], [0.812, 4.357, 2.704], [8.776, 4.904, 1.386], [2.234, 5.586, 9.757], [6.191, 8.896, 8.355], [2.446, 7.605, 4.208], [3.275, 9.709, 7.794], [2.653, 1.947, 6.038], [10.368, 9.609, 1.32], [3.631, 3.621, 3.346], [0.978, 9.818, 5.722], [9.176, 3.435, 4.341], [7.162, 3.033, 9.8], [5.264, 1.537, 1.884], [6.269, 0.904, 4.265], [4.821, 4.101, 0.369], [8.008, 7.368, 1.718], [7.327, 6.006, 9.451], [10.033, 4.834, 7.917]], "Ca": [[9.518, 1.947, 0.985], [5.904, 6.685, 3.831], [9.556, 6.528, 4.589]], "O": [[2.49, 9.951, 9.442], [3.442, 4.234, 9.804], [3.823, 2.808, 1.725], [6.722, 9.197, 10.114], [5.321, 0.125, 0.852], [6.67, 1.984, 2.882], [1.671, 9.049, 7.162], [0.799, 4.814, 9.087], [5.244, 5.59, 6.662], [2.861, 6.562, 8.433], [5.777, 2.537, 0.304], [5.134, 4.387, 3.884], [2.586, 0.392, 1.552], [3.2, 2.282, 4.405], [5.351, 10.584, 8.578], [2.144, 6.333, 0.767], [7.937, 5.93, 2.778], [4.543, 8.492, 7.397], [9.535, 3.223, 7.413], [8.434, 5.531, 8.169], [7.851, 4.327, 5.134], [2.78, 6.692, 5.743], [6.454, 7.165, 8.496], [9.876, 9.307, 5.449], [0.941, 7.064, 3.498], [1.724, 1.897, 9.913], [2.141, 9.335, 4.466], [6.581, 8.215, 2.171], [1.306, 8.709, 1.2], [6.137, 1.972, 5.659], [7.802, 1.252, 9.866], [3.407, 0.573, 6.861], [7.719, 9.532, 7.528], [7.599, 7.504, 5.424], [9.599, 8.078, 1.763], [0.015, 4.387, 4.304], [8.829, 3.485, 2.609], [8.149, 6.357, 0.318], [10.464, 5.456, 1.655], [9.312, 1.916, 5.201], [4.851, 0.424, 3.347], [0.976, 2.881, 1.798], [0.115, 5.906, 6.616], [1.423, 3.16, 6.662], [7.45, 10.278, 4.676], [9.91, 0.257, 2.394], [8.513, 3.765, 0.042], [2.36, 4.765, 3.444], [6.523, 2.843, 8.132], [4.809, 5.474, 1.422], [10.288, 10.4, 10.326], [10.547, 0.752, 7.913], [4.073, 8.338, 0.679], [3.884, 3.091, 7.077], [1.121, 0.958, 5.593], [3.818, 7.379, 3.186], [6.134, 4.724, 9.781]], "Zn": [[2.988, 0.243, 3.598], [1.33, 7.19, 7.256], [7.177, 6.26, 6.812], [8.867, 0.059, 8.699], [7.739, 2.979, 6.626], [9.289, 0.266, 4.125], [6.918, 3.871, 3.327], [5.205, 1.432, 7.307], [2.092, 3.254, 8.54], [1.546, 4.881, 5.474], [5.007, 4.26, 8.218], [5.122, 3.72, 5.665]]}}, "structure_relaxed_by_dft": {"cubic_cell_side_angstrom": 10.561, "positions_angstrom": {"Al": [[2.167, 1.996, 1.092], [8.141, 9.139, 5.819], [3.72, 6.694, 1.559], [0.685, 7.049, 1.736], [5.673, 8.953, 0.906], [2.802, 9.494, 0.613], [0.989, 0.308, 9.231], [10.559, 2.016, 6.557], [4.023, 6.838, 7.073], [6.124, 0.543, 9.991], [0.795, 4.359, 2.766], [8.743, 4.91, 1.403], [2.236, 5.575, 9.725], [6.176, 8.917, 8.346], [2.482, 7.58, 4.211], [3.384, 9.785, 7.856], [2.717, 2.04, 5.993], [10.368, 9.555, 1.297], [3.63, 3.598, 3.332], [1.033, 9.832, 5.782], [9.08, 3.49, 4.368], [7.115, 3.019, 9.708], [5.092, 1.395, 1.903], [6.304, 0.8, 4.163], [4.734, 3.973, 0.295], [7.998, 7.365, 1.739], [7.24, 5.968, 9.462], [9.974, 4.894, 7.901]], "Ca": [[9.433, 1.934, 0.977], [5.945, 6.654, 3.872], [9.593, 6.628, 4.574]], "O": [[2.548, 9.972, 9.477], [3.355, 4.142, 9.698], [3.786, 2.761, 1.689], [6.709, 9.293, 10.076], [5.09, 0.052, 0.797], [6.601, 1.861, 2.718], [1.711, 9.112, 7.255], [0.738, 4.874, 9.104], [5.278, 5.66, 6.604], [2.892, 6.541, 8.418], [5.654, 2.376, 0.115], [5.153, 4.351, 3.781], [2.54, 0.375, 1.628], [3.171, 2.209, 4.299], [5.242, 0.017, 8.538], [2.154, 6.262, 0.793], [7.954, 5.941, 2.81], [4.558, 8.512, 7.355], [9.555, 3.263, 7.39], [8.371, 5.535, 8.186], [7.67, 4.25, 5.141], [2.763, 6.699, 5.761], [6.398, 7.183, 8.558], [9.909, 9.285, 5.472], [0.988, 7.042, 3.483], [1.569, 1.839, 9.972], [2.173, 9.289, 4.532], [6.557, 8.197, 2.155], [1.341, 8.662, 1.171], [6.22, 1.852, 5.559], [7.75, 1.263, 9.818], [3.359, 0.668, 6.887], [7.669, 9.542, 7.475], [7.621, 7.497, 5.426], [9.6, 8.042, 1.777], [10.522, 4.436, 4.35], [8.754, 3.476, 2.627], [8.087, 6.342, 0.344], [10.434, 5.431, 1.674], [9.292, 1.951, 5.205], [4.83, 0.286, 3.359], [0.925, 2.875, 1.874], [0.118, 5.97, 6.631], [1.474, 3.173, 6.709], [7.535, 10.196, 4.558], [9.926, 0.26, 2.356], [8.396, 3.764, 0.082], [2.351, 4.723, 3.508], [6.508, 2.821, 8.034], [4.763, 5.348, 1.348], [10.222, 10.259, 10.239], [10.506, 0.762, 7.874], [4.077, 8.231, 0.667], [4.02, 3.173, 6.756], [1.14, 1.004, 5.547], [3.849, 7.293, 3.19], [6.053, 4.651, 9.701]], "Zn": [[2.929, 0.269, 3.661], [1.343, 7.254, 7.287], [7.167, 6.312, 6.844], [8.809, 0.041, 8.707], [7.792, 2.807, 6.609], [9.39, 0.295, 4.118], [6.847, 3.753, 3.139], [5.212, 1.439, 7.178], [1.829, 3.213, 8.642], [1.566, 4.916, 5.51], [4.916, 4.235, 8.103], [5.477, 3.786, 5.58]]}}, "run_times": ["melt and quench on the learned potential PET-MAD-S 1.6 (with VASP's single points, to correct its pressure), 6 runs (100 to 102 atoms): 4,156 to 5,986 s each on 4 vCPUs (AMD EPYC, Intel Xeon).", "r²SCAN+rVV10 relaxation in VASP, 6 runs (100 to 102 atoms): 501 to 1,098 s each on 16 vCPUs (AMD EPYC, Intel Xeon).", "r²SCAN response to a field in VASP, 4 runs (100 to 102 atoms): 1,150 to 2,281 s each on 16 vCPUs (AMD EPYC).", "r²SCAN+rVV10 force constants in VASP, 4 runs (100 to 102 atoms): 1,065 to 1,256 s each on 16 vCPUs (AMD EPYC, Intel Xeon).", "r²SCAN+rVV10 elastic constants in VASP, 6 runs (100 to 102 atoms): 1,490 to 3,148 s each on 16 vCPUs (AMD EPYC, Intel Xeon).", "HSE06 levels in VASP, 4 runs (100 to 102 atoms): 110 to 272 s each on 16 vCPUs (AMD EPYC, Intel Xeon).", "r²SCAN optical spectrum in VASP, 4 runs (100 to 102 atoms): 599 to 802 s each on 16 vCPUs (AMD EPYC)."]}